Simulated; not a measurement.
{"formula": "KNaNb2O6", "space_group": "Pm", "property": "refractive index and optical absorption", "method": {"name": "r²SCAN by independent particles, moved to HSE06's gap, without excitons, local fields, phonons or spin–orbit coupling", "program": "dft", "known_error": "In our tests on 54 crystals with direct gaps over 1.2 eV, it missed the refractive index measured below the gap by 3% on average, while Abbe numbers were about a quarter too high, and absorption near the edge was often only half the measured."}, "notes": ["The onsets share the error of HSE06's gap. In our tests on 25 oxides of early transition metals to which it gave 2 to 4 eV, HSE06 missed the measured gap, mostly an edge of absorption, by 0.4 eV on average, and was usually too wide.", "Coordinates of k are in the reciprocal axes of the conventional cell.", "The remaining notes are on the crystal's structure and ground state.", "The gap in r²SCAN is typically 20 to 30% too narrow, by our tests."], "structure": {"cell": {"a": 4.053, "b": 3.94, "c": 7.973, "beta": 90.42}, "sites": [["K", "1a", 0, 0, 0], ["Na", "1a", 0.0538, 0, 0.492], ["Nb", "1b", 0.5148, 0.5, 0.7421], ["Nb", "1b", 0.5183, 0.5, 0.248], ["O", "1a", 0.4718, 0, 0.2652], ["O", "1a", 0.4679, 0, 0.7565], ["O", "1b", 0.4635, 0.5, 0.5073], ["O", "1b", 0.481, 0.5, 0.0099], ["O", "1b", 0.9719, 0.5, 0.751], ["O", "1b", 0.9753, 0.5, 0.2636]], "relaxed_in": "r²SCAN", "starting_structure": "a calculated one from the Materials Project"}, "values": {"refractive_index_at_long_wavelengths": 2.13, "electronic_permittivity": 4.53, "refractive_index_at_589_nm": 2.2, "refractive_index_at_589_nm_by_polarisation": {"at 30° from a": 2.14, "at 30° from c": 2.22, "along b": 2.24}, "birefringence_at_long_wavelengths": 0.085, "birefringence_at_589_nm": 0.106, "abbe_number": 21, "onset_of_direct_absorption_at_1_per_μm_eV": 4.33, "onset_above_band_gap_eV": 0.98, "onset_of_direct_absorption_at_10_per_μm_eV": 4.55, "direct_absorption_at_589_nm_per_μm": 0, "efficiency_of_an_ideal_solar_cell_0.5_μm_thick_by_direct_absorption_percent": 0.0}, "measured": ["Measured on KNaNb2O6 (alloy, Amm2): electronic permittivity 4.8 (99% dense, 295 K, oscillator fit to infrared reflectivity and THz spectra).", "Measured on Na0.5K0.5NbO3 (alloy, Amm2): refractive index 2.23 (film, at 670 nm, along c, 298 K, approximate value, waveguide refractometry).", "Measured on Na0.5K0.5NbO3 (alloy, Amm2): refractive index 2.247 (film, at 670 nm, in the basal plane, 298 K, waveguide refractometry)."], "ground_state": {"method": "r²SCAN", "program": "dft", "energy_above_hull_meV_per_atom": 12, "magnetic_order": "none"}, "notes_on_the_results": {"notes": ["Every transition is moved up by 0.94 eV, which makes the least direct gap 3.75 eV, as in HSE06. The band gap in HSE06 is 3.35 eV, and without phonons nothing is absorbed between the two.", "The transition across r²SCAN's least direct gap, at the zone-boundary point k = (0.5, 0, 0), is forbidden or nearly so: its Kane energy 2|p|²/m is under 0.01 eV. The first transition at that point whose mean Kane energy is 1 eV or more lies 0.69 eV higher.", "Direct absorption that is under 1 per μm, but can still matter in a thick piece, begins at the least direct gap of 3.75 eV.", "Some polarisation reaches 1 per μm at 4.31 eV, and at 4.81 eV all of them do, a spread of 0.50 eV. The first polarisation lies along b and the last along a, 90° apart.", "Up to 11 eV, the mean ε₂, smoothed by 0.1 eV, has peaks of 9.1 at 6.6 eV and 4.5 at 9.7 eV."]}, "run_times": {"this_property": ["HSE06 single point (10 atoms, 64 k-points): 11 s on 16 vCPUs (AMD EPYC).", "r²SCAN single point with independent-particle optics (10 atoms, 128 k-points, 79 bands, k·p interpolation between the k-points): 38 s on 4 vCPUs (Intel Xeon).", "r²SCAN single point with independent-particle optics (10 atoms, 128 k-points, 1 k-point for the optics, 26 empty bands): 15 s on 4 vCPUs (Intel Xeon).", "Together these used 6.5 vCPU-minutes."]}}